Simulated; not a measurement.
{"formula": "CaLa2Ag", "space_group": "Immm", "property": "relaxed structure and formation energy", "method": {"name": "r²SCAN", "program": "dft", "known_error": "On alloys and other crystals with few anions or none in our tests, it missed measured formation enthalpies by 0.05 eV per atom and volumes by 1.5% on average. Its competing phases and elements may have used any of our builds. Put on one zero, their energies agreed within 0.13 meV per atom in nine of ten, but about one magnetic run in fifty ended in another state."}, "notes": ["A learned potential took the relaxation's first steps, and DFT finished it. No distortion of lower symmetry was looked for, except any that an order of spins or orbitals brings, so the crystal may be unstable against one.", "The hull is built from a list of measured and predicted phases of these elements, in the same method. Most of those were relaxed by a learned potential and then loosely by DFT, which in a few left the potential's cell as it was.", "In our tests the cohesive energies of 22 transition metals missed by 0.4 eV per atom on average, and a compound carries its elements' errors in proportion.", "The states at the Fermi level are averaged over about 0.1 eV.", "The formation energy is relative to fcc Ca, double hcp La and fcc Ag.", "Our list of phases has no other structure of this formula, so none was compared."], "structure": {"cell": {"a": 3.638, "b": 5.543, "c": 12.759}, "sites": [["Ca", "2a", 0, 0, 0], ["La", "4j", 0.5, 0, 0.294], ["Ag", "2c", 0.5, 0.5, 0]], "relaxed_in": "r²SCAN", "before_relaxation": {"source": "a calculated one from the Alexandria database", "space_group": "Immm", "cell": {"a": 3.698, "b": 5.613, "c": 12.32}, "sites": [["Ca", "2a", 0, 0, 0], ["La", "4j", 0.5, 0, 0.2854], ["Ag", "2c", 0.5, 0.5, 0]]}}, "values": {"formation_energy_eV_per_atom": -0.087, "energy_above_hull_meV_per_atom": 73, "cohesive_energy_eV_per_atom": 3.29, "band_gap_eV": 0.0, "states_at_fermi_level_per_eV_per_atom": 1.28, "unenhanced_sommerfeld_coefficient_mJ_per_K2_per_mol_of_atoms": 3.01, "density_g_per_cm3": 5.5, "volume_Å3_per_atom": 32.16, "magnetic_order": "none", "dimensions_of_bonding": 3, "is_polar": false, "nearest_neighbours_Å": {"La–Ag": 3.2, "Ca–Ag": 3.32}, "neighbours": {"Ca": "4 Ag at 3.32 Å, 2 Ca at 3.64 Å and 8 La (4 at 3.82 and 4 at 4.17 Å)", "La": "2 Ag at 3.20 Å, 6 La (4 at 3.50 and 2 at 3.64 Å) and 4 Ca (2 at 3.82 and 2 at 4.17 Å)", "Ag": "4 La at 3.20 Å, 4 Ca at 3.32 Å and 2 Ag at 3.64 Å"}, "lowest_mixture_of_other_formulas": [{"formula": "La", "share_of_atoms": 0.429}, {"formula": "Ca5Ag3", "space_group": "I4/mcm", "share_of_atoms": 0.286, "formation_energy_eV_per_atom": -0.257, "structure_is_from": "the Materials Project"}, {"formula": "CaLaAg2", "space_group": "Fm-3m", "share_of_atoms": 0.286, "formation_energy_eV_per_atom": -0.302, "structure_is_from": "the Materials Project"}], "energy_above_that_mixture_meV_per_atom": 73}, "notes_on_the_results": {"notes": ["No lower state came from starting with parallel or opposed spins. The first, coarse run had moments, which died in the relaxation."]}, "run_times": {"relaxation_and_ground_state": ["The learned potential PET-MAD, first guess at the structure, which DFT may not use (4 atoms): 16 s on 4 vCPUs (AMD EPYC).", "r²SCAN single point, 13 runs: from 6 s (4 atoms, 320 k-points, light settings) to 30 s (8 atoms, 160 k-points, spin-polarised, light settings) on 4 vCPUs, summing to 3.7 min.", "r²SCAN single point, 4 runs (8 atoms, spin-polarised, light settings): from 16 s (200 k-points) to 22 s (216 k-points) on 16 vCPUs (Intel Xeon), summing to 73 s.", "r²SCAN relaxation, 3 runs (4 atoms): from 18 s (1,728 k-points, 5 steps) to 30 s (320 k-points, spin-polarised, 7 steps) on 16 vCPUs (Intel Xeon), summing to 72 s.", "r²SCAN single point with band energies (4 atoms, 432 k-points, bands at 267 k-points): 46 s on 4 vCPUs (Intel Xeon).", "Together these used 57 vCPU-minutes."]}}